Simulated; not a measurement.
{"formula": "Mg3Pd2Sn2", "space_group": "C2/m", "property": "Mössbauer parameters", "of": {"nucleus": "119Sn"}, "method": {"name": "r²SCAN", "program": "dft", "known_error": "In our tests its isomer shifts missed 27 measured ones by 0.12 mm/s on average, and its splittings were typically a quarter off, and too large for tin(II)."}, "notes": ["The parameters are for atoms at rest. Velocities are for the γ ray of 23.87 keV. The splitting has the sign of eQVzz, for the excited level's tabulated quadrupole moment Q of −132 mb (Stone, IAEA, INDC(NDS)-0833, 2021).", "The isomer shift is against CaSnO₃ or SnO₂, from the density at the nucleus by a straight line that is fitted to the measured shifts of 27 sites. How well it ranks similar crystals hasn't been tested.", "Spin–orbit coupling is left out, which can move the gradients at and beside Sn. In our tests it moved some heavy elements' by next to nothing, and Bi's in Bi₂Se₃ by over half."], "values": {"sites": {"Sn": {"isomer_shift_mm_per_s": 1.85, "quadrupole_splitting_mm_per_s": -1.9, "Vzz_1e21_V_per_m2": 22.8, "asymmetry": 0.18, "Vzz_axis": "at 89° to its shortest bond (to Pd)"}}}, "structure": {"cell": {"a": 8.444, "b": 4.46, "c": 7.932, "beta": 113.97}, "sites": [["Mg", "2a", 0, 0, 0], ["Mg", "4i", 0.1269, 0, 0.4066], ["Pd", "4i", 0.2965, 0, 0.7802], ["Sn", "4i", 0.3799, 0, 0.2007]], "relaxed_in": "r²SCAN", "starting_structure": "a calculated one from the Alexandria database"}, "ground_state": {"method": "r²SCAN", "program": "dft", "energy_above_hull_meV_per_atom": 59, "magnetic_order": "none"}, "notes_on_the_results": {"notes": ["By Löwdin's projections, Sn's valence shell holds 1.61 s and 3.52 p electrons, of which the p orbital along the axis of Vzz holds 1.01 electrons, and the two across it 1.26 each on average. These counts move charge from anions to cations, so they compare only between sites with like neighbours, and to about 0.03 electron. In our tests such counts followed large changes of a gradient, but not always those of about 10%. In a few test crystals an s electron was worth about +3.6 mm/s of shift, and a p electron −0.4."]}, "run_times": {"this_property": ["r²SCAN single point with electric field gradients, 2 runs (7 atoms): 14 s (1,372 k-points) and 25 s (2,916 k-points) on 16 vCPUs (AMD EPYC).", "r²SCAN single point (7 atoms, 726 k-points): 13 s on 16 vCPUs (AMD EPYC).", "Together these used 14 vCPU-minutes."]}}